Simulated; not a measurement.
{"formula": "NaLi2CeCl6", "space_group": "R3", "property": "effective masses", "method": {"name": "r²SCAN+U without spin–orbit coupling or phonons, as the bare bands' conductivity masses, averaged over each edge's carriers at 300 K", "program": "The DFT code and BoltzTraP2 26.3.1"}, "notes": ["A carrier's mass is the harmonic mean over directions.", "The distance to the next band is the least at one k-point, among the states within 0.1 eV of the edge.", "A density-of-states mass is that of one band with both spins which would hold as many carriers.", "The moments are held in their order, which a real crystal may have lost at 300 K. Another order, even of nearly the same energy, can halve or double a heavy mass.", "Values are capped at 50 mₑ. A heavier mass is only rough, and the interpolation's noise can make it far too light.", "These masses can depend strongly on the U, and with the same U two codes differed by a quarter in one of our tests. Real carriers in such a crystal may hop as small polarons, which are left out.", "Coordinates of k are in the reciprocal axes of the conventional cell.", "The remaining notes are on the crystal's structure and ground state.", "In our tests on UO₂, CeO₂ and CeF₃, the gap in r²SCAN+U was about 1 to 3 eV too narrow (against the measured gaps in Chen and Kaltsoyannis, J. Phys. Chem. C 126, 11426, 2022; Lukens et al., Chemical Science, 2023; and Itoh et al., Journal of Luminescence, 2009).", "r²SCAN+U can choose the wrong magnetic order, or give one to a crystal that really has none."], "caution": "Some of these results are doubtful; see the notes after them.", "values": {"electron_mass_mₑ": "over 50", "electron_masses_by_direction_mₑ": {"in the ab plane": "over 50", "along c": "over 50"}, "electron_density_of_states_mass_mₑ": 42, "effective_density_of_conduction_states_at_300_K_per_cm3": 6.8e+21, "conduction_bottom_at": "zone-boundary point k = (0.5, 0, 0.5)", "distance_to_the_next_conduction_band_of_its_spin_eV": 0.0, "distance_to_the_conduction_bottom_of_the_other_spin_eV": 0.83, "hole_mass_mₑ": "over 50", "hole_masses_by_direction_mₑ": {"in the ab plane": "over 50", "along c": "over 50"}, "hole_density_of_states_mass_mₑ": 29, "effective_density_of_valence_states_at_300_K_per_cm3": 3.9e+21, "valence_top_at": "zone-boundary point k = (0, 0.5, 1)", "distance_to_the_next_valence_band_of_its_spin_eV": 1.98, "distance_to_the_valence_top_of_the_other_spin_eV": 1.98}, "structure": {"cell": {"a": 6.748, "c": 18.172}, "sites": [["Na", "3a", 0, 0, 0], ["Li", "3a", 0, 0, 0.2052], ["Li", "3a", 0, 0, 0.7055], ["Ce", "3a", 0, 0, 0.5039], ["Cl", "9b", 0.0427, 0.342, 0.7736], ["Cl", "9b", 0.0478, 0.7053, 0.2732]], "relaxed_in": "r²SCAN+U (U = 1 eV on Ce)", "starting_structure": "a calculated one from the Alexandria database"}, "ground_state": {"method": "r²SCAN+U", "program": "dft", "energy_above_hull_meV_per_atom": 40, "magnetic_order": "ferromagnetic", "kind_of_order_is_decided_in_this_method": false}, "notes_on_the_results": {"notes": ["Electrons, whose edge lies at the zone-boundary point k = (0.5, 0, 0.5): 280 mₑ in the ab plane and 780 along c, with a harmonic mean of 350. Their density-of-states mass, that of one band with both spins which would hold as many carriers as all their valleys do, is 41.9 mₑ. At the edge's own wavevector, the next band of its spin lies 0.02 eV higher. Among the states within 0.1 eV of the edge, that vertical distance falls to zero. The other spin's edge lies about 0.83 eV higher.", "The valence band comes within 0.02 eV of its top at the zone-boundary point k = (0.5, 0, 0.5) too.", "Holes, whose edge lies at the zone-boundary point k = (0, 0.5, 1): 3500 mₑ in the ab plane and 71000 along c, with a harmonic mean of 5100. Their band comes within 0.02 eV of that edge at the zone-boundary point k = (0.5, 0, 0.5), where the gap counts as direct. Their density-of-states mass, that of one band with both spins which would hold as many carriers as all their valleys do, is 28.8 mₑ. At the edge's own wavevector, the next band of its spin lies 2.03 eV lower. Among the states within 0.1 eV of the edge, that vertical distance falls to about 1.98 eV. The other spin's edge lies about 1.98 eV lower.", "The gap of these bands, 2.15 eV, is well under HSE06's, 4.85, so their edges may be other states than the real ones, or have other shapes.", "The conduction band may be cerium's 4f, which r²SCAN misplaces.", "The interpolation failed our checks on a uniform k-mesh of 216 points, so these masses are from one of 729, with any finer points near the band edges.", "The remaining notes are on the crystal's structure and ground state.", "The magnetic order is undecided, since the lowest states are too close to rank with confidence."], "on_the_method": {"known_error": "We have no test on magnets or on bands as narrow as its electrons' and holes', whose masses depend strongly on the functional and the U, and whose real carriers often hop as small polarons."}}, "run_times": {"this_property": ["r²SCAN+U single point with band energies, 10 runs (10 atoms, 200 k-points, spin-polarised): from 12 s (bands at 2 k-points) to 78 s (bands at 320 k-points) on 16 vCPUs, summing to 5.5 min.", "BoltzTraP2, band interpolation and Boltzmann transport, 2 runs (10 atoms, 4 bands): 4 s (40 irreducible k-points) and 5 s (125 irreducible k-points) on 4 vCPUs (AMD EPYC).", "Together these used 88 vCPU-minutes."]}}